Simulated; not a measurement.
{"what": "Modifying a surface, as before an etch: added O, on bare InP(110)", "coverage": "36 O atoms in the cell, which is 24.5 per nm², or 6 for each (1×1) cell of the unreconstructed face", "series": "The coverage changes, through 1, 3, 6, 12, 18, 24 and 36 in the cell.", "method": "Plane-wave PAW DFT in our DFT code, with a smooth cutoff centred on 570 eV, a Γ-centred 3×3 mesh, a dipole correction, and Gaussian smearing of 0.02 eV, extrapolated to zero. Slabs and gases were relaxed in r²SCAN+rVV10. RPBE, rev-vdW-DF2 and HSE06 are single points on the r²SCAN+rVV10 structures and lattice, and of those only rev-vdW-DF2 has dispersion. The cell keeps the untreated lattice, so a modified layer can be strained. Energies have no zero-point, thermal or spin–orbit terms, and none is a barrier. Each slab's energy had a search for lower electronic states, spin-polarised ones included (a lighter one in HSE06). Each gas is the lowest of a few shapes, in each functional's own lowest spin, which needn't be the measured ground state.", "starting_surface": "In₃₀P₃₀, over 147.0 Å². The slab was cut from the bulk crystal, with 5 atomic layers and a bare, relaxed back. The lowest 2 are held.", "search": "Basin hopping with short anneals, on the learned potentials PET-MAD-XS and PET-MAD-S (1.6), which have no spin, tried 18,346 structures, with the added atoms on the surface, in its bonds and beneath it. From the lowest, 200 more were tried on another learned potential. In at least one round the lowest there didn't count, as part of its layer had come off or stood too high. The lowest structures on like materials were also tried here, first on a learned potential. The surface's own atoms could move, but none was added or lost. A structure didn't count if a molecule had come off, if two like added atoms had bonded, if one lay among the held atoms, or if it stood over 6 Å above the starting top. DFT calculated 20 of them and relaxed 9, with PET-MAD-S choosing the optimiser's steps. The lowest in this cell needn't be the real surface's form, nor one that it can reach.", "known_errors": "This kind's check against measurements passed for structures, and missed for energies and levels. In r²SCAN+rVV10, 25 bond lengths of adatoms on metals, Si and Ge were off by a mean 1.3% (0.03 Å), and the commonest site was right in all 30 layers, though for I on Ni(100) the lowest structure was a rebuilt one, and not the measured overlayer. It overbound H, O, Cl and I on metals by a mean 12% of the bond to the free atom (0.41 eV in 14 cases, against a mark of 8%), and by 28% in the four with a halogen. On those 14, rev-vdW-DF2 erred by 12% and RPBE by 5%. They take the lowest calculated coverage, which can be below the measured one. In r²SCAN+rVV10, eight changes of a work function, ionisation energy or electron affinity were off by a mean 38% (0.51 eV, against a mark of 25%), and 11 of 12 measured signs were right. The largest error was 87% (2.6 eV), for O on diamond, where the search found a rebuilt layer that the real surface needn't have. No binding energy was checked on a semiconductor. Against nine measured enthalpies of reactions among main-group gases, the bare electronic energies were off by a mean 2% (0.16 eV) in r²SCAN+rVV10, 8% in RPBE, 5% in rev-vdW-DF2 and 2% in HSE06. Against four of tungsten's fluorides, which also lack spin–orbit coupling, r²SCAN+rVV10 overbound by a mean 7% (0.9 eV). Removal energies haven't been checked against measurements, and aren't etch rates. They can jump by several eV between coverages, with how well the hole heals. Of about 1,600 whose remaining atoms another calculation also reached, a fifth were over 10% lower with the rest in its lowest known form. RPBE's removal energies can be far below the others'. In one test each on Si, TiN and HfO₂, relaxing the slabs in RPBE at its own volume raised them by 1, 5 and 19% (up to 0.65 eV), which closed under a fifth of that difference. A second search, twice as hard and from another seed, ended over 0.05 eV a cell above or below the first in 3 of 78 plain overlayers, and in 33 of 76 rebuilt layers. Those 33 differed by a median 3% of the mean reaction energy (0.04 eV), and four by over 10%. On the same structures and one k-point, VASP differed from our DFT code by a mean 0.7% in both 173 reaction energies (0.01 eV) and 100 removal energies (0.03 eV). Lower structures can still have been missed. A rebuilt layer's shift of levels depends on the structure that its search ended in, which all the methods share. In 76 such layers a second search moved it by a mean 22% (0.24 eV) in r²SCAN+rVV10, and by up to 2 eV, with a change of sign. It moved 78 plain overlayers' shifts by a mean 4%, and seven of those by 0.05 to 0.5 eV.", "lowest_structure_in_r²SCAN+rVV10": "Back bonds broken in the cell: 30. Added atoms that lie beneath a neighbour: 19. Atoms other than H, N, O, S and halogens that lie over 1.2 Å from the starting places that they best match: 6 In (up to 3.2 Å) and 4 P (up to 2.5 Å; 1 lifted by over 1.5 Å, and at most 1.7). With so many moved, another matching of the atoms could give far fewer broken and new bonds.", "reaction_energies_eV (negative is downhill)": [{"reaction": "1/2 O₂(g) → O(surface)", "mean_from_the_starting_surface": {"r²SCAN+rVV10": -3.11, "RPBE": -2.48, "rev-vdW-DF2": -2.9, "HSE06": -2.88}, "methods_on_its_sign": "they agree", "mean_from_24_to_36_in_the_cell": {"r²SCAN+rVV10": -3.05, "RPBE": -2.34, "rev-vdW-DF2": -2.83, "HSE06": -2.77}}, {"reaction": "O(g) → O(surface)", "mean_from_the_starting_surface": {"r²SCAN+rVV10": -5.94, "RPBE": -5.38, "rev-vdW-DF2": -5.98, "HSE06": -5.6}, "methods_on_its_sign": "they agree"}, {"reaction": "H₂O(g) → O(surface) + H₂(g)", "mean_from_the_starting_surface": {"r²SCAN+rVV10": -0.62, "RPBE": -0.12, "rev-vdW-DF2": -0.47, "HSE06": -0.27}, "methods_on_its_sign": "they agree"}], "taking_off_an_atom": {"about": "The energy to take one atom of the surface into the gas, alone or with ligands from within 5 Å. PET-MAD-S ranked up to 12 unlike atoms that have enough within that reach, mostly with only their own and the nearest others, and DFT relaxed what the easiest of those left behind. That had no further search, so each value is an upper bound on its reaction's energy in this cell. A lone atom was taken from a modified site. Bonds and moves are net changes, since a like atom can drop into the hole. Only these products were tried.", "from_this_surface": [{"leaves_as": "In(g)", "its_unpaired_electrons_in_r²SCAN+rVV10": 1, "energy_eV": {"r²SCAN+rVV10": 5.93, "RPBE": 4.2, "rev-vdW-DF2": 5.22, "HSE06": 5.28}, "methods_on_the_sign": "they agree", "bonds_cut": {"In–P": 3, "In–O": 2}, "net_bonds_gained_by_the_rest": {"In–O": -1, "P–P": 1, "In–P": -1}, "atoms_tried": 6, "largest_move_of_the_rest_Å": 1.15}, {"leaves_as": "InO(g)", "its_unpaired_electrons_in_r²SCAN+rVV10": 1, "energy_eV": {"r²SCAN+rVV10": 6.08, "RPBE": 3.77, "rev-vdW-DF2": 5.31, "HSE06": 4.99}, "methods_on_the_sign": "they agree", "bonds_cut": {"In–P": 1, "In–O": 2, "P–O": 1}, "net_bonds_gained_by_the_rest": {"In–O": -2, "P–O": 1, "In–P": -1}, "its_ligands": "It had 1 of its 1 ligand already.", "atoms_tried": 6, "largest_move_of_the_rest_Å": 1.67}, {"leaves_as": "PO(g)", "its_unpaired_electrons_in_r²SCAN+rVV10": 1, "energy_eV": {"r²SCAN+rVV10": 8.8, "RPBE": 6.6, "rev-vdW-DF2": 7.85, "HSE06": 8.41}, "methods_on_the_sign": "they agree", "bonds_cut": {"P–O": 3, "In–O": 1}, "net_bonds_gained_by_the_rest": {"P–O": 1, "In–P": -2}, "its_ligands": "It had 1 of its 1 ligand already.", "atoms_tried": 8, "largest_move_of_the_rest_Å": 1.53}], "from_the_starting_surface": [{"leaves_as": "In(g)", "its_unpaired_electrons_in_r²SCAN+rVV10": 1, "energy_eV": {"r²SCAN+rVV10": 5.54, "RPBE": 4.17, "rev-vdW-DF2": 4.62, "HSE06": 5.3}, "methods_on_the_sign": "they agree", "bonds_cut": {"In–P": 3}, "net_bonds_gained_by_the_rest": {"P–P": 2, "In–P": -2}, "atoms_tried": 2, "largest_move_of_the_rest_Å": 1.55, "with_the_rest_in_its_lowest_known_form": {"about": "Another calculation reached a lower structure of the remaining atoms, by taking InO off the surface with added O (1 in the cell). Getting there from this one may take several hops, which weren't calculated.", "energy_eV": {"r²SCAN+rVV10": 5.02, "RPBE": 3.9, "rev-vdW-DF2": 4.41, "HSE06": 4.75}}}]}, "the_modified_layer": {"about": "All in r²SCAN+rVV10, as means over each group. For the surface's own atoms, two numbers are the values before and after the modification. Bonds are judged by distance. A back bond joins two of the starting surface's atoms, other than H and terminal groups, and counts as broken once it's 25% longer or another atom has gone into it. ICOHP (more negative for a stronger covalent bond, and not a bond energy) and the bond order ICOBI come from our DFT code's own, still provisional projection, and compare only between bonds of the same elements. Bader's charges are left out where their basins are in doubt. Löwdin's depend on the projection, and show only trends.", "added_atoms": [{"atoms": "16 O, bonded to 1 In and 1 P", "height_over_those_Å": 0.65, "Bader_charge_e": -1.47, "Löwdin_charge_e": -0.76, "O–In": {"length_Å": 2.08, "range_Å": [2.03, 2.22], "ICOHP_eV": -4.49, "ICOBI": 0.53}, "O–P": {"length_Å": 1.538, "ICOHP_eV": -11.35, "ICOBI": 0.92}}, {"atoms": "11 O, bonded to 1 In and 1 P, with at least one of those over 0.6 Å above it", "height_over_those_Å": 0.33, "Bader_charge_e": -1.51, "Löwdin_charge_e": -0.78, "O–In": {"length_Å": 2.15, "range_Å": [2.05, 2.35], "ICOHP_eV": -3.71, "ICOBI": 0.43}, "O–P": {"length_Å": 1.537, "range_Å": [1.51, 1.58], "ICOHP_eV": -11.26, "ICOBI": 0.91}}, {"atoms": "8 O, bonded to 2 In and 1 P, with at least one of those over 0.6 Å above it", "height_over_those_Å": -0.1, "Bader_charge_e": -1.51, "Löwdin_charge_e": -0.77, "O–In": {"length_Å": 2.268, "range_Å": [2.15, 2.38], "ICOHP_eV": -2.75, "ICOBI": 0.32}, "O–P": {"length_Å": 1.578, "range_Å": [1.55, 1.61], "ICOHP_eV": -10.17, "ICOBI": 0.81}}, {"atoms": "1 O, bonded to 2 In and 1 P", "height_over_those_Å": 0.62, "Bader_charge_e": -1.47, "Löwdin_charge_e": -0.75, "O–In": {"length_Å": 2.258, "range_Å": [2.13, 2.38], "ICOHP_eV": -2.99, "ICOBI": 0.37}, "O–P": {"length_Å": 1.592, "ICOHP_eV": -9.96, "ICOBI": 0.81}}], "lowest_and_highest_added_atom_over_the_starting_top_Å": [-2.65, 2.2], "mean_distance_to_the_nearest_like_added_atom_Å": {"O": 2.46}, "the_surface's_atoms": [{"atoms": "3 In, bonded to 1 O of the added atoms", "rise_Å": -0.18, "Bader_charge_e": [0.93, 1.29], "change_of_Löwdin_charge_e": 0.33, "back_bonds_an_atom": {"before": 4.0, "kept": 3.0, "broken": 1.0}, "kept_back_bonds": {"to": "P", "length_Å": [2.563, 2.528], "ICOHP_eV": [-4.36, -4.53], "ICOBI": [0.759, 0.748]}}, {"atoms": "3 In, bonded to 2 O of the added atoms", "rise_Å": 0.01, "Bader_charge_e": [0.94, 1.26], "change_of_Löwdin_charge_e": 0.32, "back_bonds_an_atom": {"before": 4.0, "kept": 3.0, "broken": 1.0}, "kept_back_bonds": {"to": "P", "length_Å": [2.562, 2.557], "ICOHP_eV": [-4.37, -4.38], "ICOBI": [0.768, 0.744]}}, {"atoms": "3 In, bonded to 3 O of the added atoms", "rise_Å": 0.71, "Bader_charge_e": [0.89, 1.76], "change_of_Löwdin_charge_e": 0.71, "back_bonds_an_atom": {"before": 3.3, "kept": 1.0, "broken": 2.3}, "kept_back_bonds": {"to": "P", "length_Å": [2.54, 2.581], "ICOHP_eV": [-4.43, -4.42], "ICOBI": [0.778, 0.766]}}, {"atoms": "3 In, bonded to 4 O of the added atoms", "rise_Å": 0.33, "Bader_charge_e": [0.91, 1.72], "change_of_Löwdin_charge_e": 0.73, "back_bonds_an_atom": {"before": 3.7, "kept": 1.0, "broken": 2.7}, "kept_back_bonds": {"to": "P", "length_Å": [2.561, 2.498], "ICOHP_eV": [-4.32, -4.96], "ICOBI": [0.756, 0.823]}}, {"atoms": "3 In, bonded to 5 O of the added atoms", "rise_Å": 1.22, "Bader_charge_e": [0.87, 2.06], "change_of_Löwdin_charge_e": 0.95, "back_bonds_an_atom": {"before": 3.0, "kept": 0.0, "broken": 3.0}}, {"atoms": "8 P, bonded to 4 O of the added atoms", "rise_Å": 0.52, "Bader_charge_e": [-0.87, 3.88], "change_of_Löwdin_charge_e": 2.46, "back_bonds_an_atom": {"before": 3.4, "kept": 0.0, "broken": 3.4}}, {"atoms": "1 lifted P, bonded to 4 O of the added atoms", "rise_Å": 1.75, "Bader_charge_e": [-0.82, 3.86], "change_of_Löwdin_charge_e": 2.48, "back_bonds_an_atom": {"before": 3.0, "kept": 0.0, "broken": 3.0}}], "broken_back_bonds_in_the_cell": 30}, "levels_eV": {"about": "The edges are the highest filled and lowest empty levels on the mesh, from the vacuum over the top face. The whole slab's are often states of its untreated back, so the upper half's take only levels with a third or more of their weight above about the starting slab's middle, and can jump by 1 eV or more as a level crosses that share. They are a thin slab's, which may be surface states, and aren't the bulk's ionisation energy or electron affinity.", "edges": {"r²SCAN+rVV10": {"before": {"whole_slab": [-5.41, -4.01], "upper_half": [-5.41, -4.01]}, "after": {"whole_slab": [-7.1, -5.65], "upper_half": [-7.24, -5.65]}}, "HSE06": {"before": {"whole_slab": [-5.6, -3.83], "upper_half": [-5.6, -3.83]}, "after": {"whole_slab": [-7.42, -5.54], "upper_half": [-7.68, -5.54]}}}, "rise_of_the_vacuum_level_over_the_held_atoms'_potential": {"r²SCAN+rVV10": 1.62, "RPBE": 1.59, "rev-vdW-DF2": 1.7, "HSE06": 1.74}}, "other_structures": {"others_that_r²SCAN+rVV10_relaxed_to_within_0.01_to_0.2_eV_a_cell": 2}, "structure": {"about": "Relaxed in r²SCAN+rVV10, in Cartesian Å, and without its 24 deepest atoms.", "cell": [[12.486, 0.0, 0.0], [0.0, 11.772, 0.0], [0.0, 0.0, 28.0]], "added": ["O 2.31 1.96 12.98", "O 3.53 4.22 12.94", "O 0.99 4.17 12.88", "O 10.63 0.79 12.30", "O 6.42 0.17 12.22", "O 7.32 2.58 12.18", "O 7.37 8.21 12.08", "O 5.99 6.00 11.93", "O 8.44 5.95 11.89", "O 10.29 3.40 11.86", "O 4.69 8.78 11.72", "O 11.37 8.93 11.71", "O 12.25 6.60 11.55", "O 4.98 2.12 11.43", "O 3.18 6.73 11.43", "O 12.29 2.32 11.05", "O 2.41 3.33 10.93", "O 8.50 10.56 10.63", "O 3.99 11.17 10.60", "O 0.24 11.25 10.58", "O 2.44 8.93 10.54", "O 10.23 7.26 10.18", "O 10.03 1.62 10.08", "O 6.91 1.35 10.04", "O 7.18 6.91 9.92", "O 1.96 0.95 9.51", "O 12.36 8.15 9.45", "O 4.30 7.72 9.42", "O 5.88 10.19 9.42", "O 10.32 10.30 9.03", "O 4.75 0.60 8.54", "O 8.26 9.09 8.51", "O 12.17 0.92 8.49", "O 8.24 11.59 8.28", "O 0.98 10.71 8.20", "O 3.73 10.23 8.12"], "others": ["P 2.29 3.45 12.53", "In 6.42 9.99 11.56", "P 6.42 1.54 11.48", "P 7.22 6.80 11.46", "P 10.83 1.99 11.35", "In 3.14 1.15 11.29", "In 12.29 4.53 11.24", "In 10.76 10.81 11.18", "In 4.33 5.03 11.18", "In 8.39 4.04 11.14", "P 3.68 8.05 10.84", "P 11.58 7.72 10.79", "P 0.68 0.07 9.26", "P 4.55 11.01 9.19", "P 8.74 10.44 9.11", "P 4.33 4.23 8.69", "P 12.40 4.36 8.63", "In 6.19 8.17 8.62", "In 1.87 8.79 8.60", "In 2.06 3.02 8.59", "P 8.34 4.00 8.56", "In 6.23 2.50 8.42", "In 10.36 8.20 8.36", "In 10.53 2.65 8.30", "In 8.24 5.65 6.60", "In 4.15 5.76 6.59", "In 0.05 5.79 6.51", "P 2.07 7.38 6.49", "In 4.06 0.04 6.41", "P 2.12 1.62 6.37", "In 0.11 0.12 6.36", "P 6.22 7.24 6.33", "In 8.29 0.14 6.22", "P 10.36 7.13 6.20", "P 6.19 1.42 6.17", "P 10.42 1.39 6.16"]}, "run_times": ["r²SCAN+rVV10 relaxation of the starting surface in our DFT code, with other functionals' single points (60 atoms): 1,436 s on 16 vCPUs (AMD EPYC 9755).", "r²SCAN+rVV10 relaxations of a gas in our DFT code, with other functionals' single points, 7 runs (1 to 3 atoms): 29 to 1,389 s each on 8 vCPUs (AMD EPYC, Intel Xeon).", "relaxations with the treatment undone, on the learned potential PET-MAD-S (1.6): 32 s on 16 vCPUs (AMD EPYC).", "r²SCAN+rVV10 relaxations of the surfaces that products leave behind, in our DFT code, with other functionals' single points (59 atoms): 3,367 s on 16 vCPUs (AMD EPYC).", "HSE06 single points in our DFT code, from r²SCAN+rVV10's states (59 atoms): 3,872 s on 32 vCPUs (AMD EPYC 9755).", "basin hopping on the learned potentials PET-MAD-XS and PET-MAD-S (1.6), 2 runs (96 atoms): 2,846 to 3,115 s each on 16 vCPUs (AMD EPYC).", "random changes to structures, with no calculation: 8 s on 4 vCPUs (Intel Xeon).", "relaxations with a learned potential, and not DFT, 2 runs (96 atoms): 4 to 51 s each on one shared H100.", "r²SCAN+rVV10 relaxations of a coverage's candidates in our DFT code, with other functionals' single points (96 atoms): 8,069 s on 16 vCPUs (Intel Xeon).", "r²SCAN+rVV10 relaxations of the surfaces that products leave behind, in our DFT code, with other functionals' single points (95 atoms): 19,517 s on 32 vCPUs (Intel Xeon).", "HSE06 single points in our DFT code, from r²SCAN+rVV10's states (96 atoms): 168 s on one H100."]}